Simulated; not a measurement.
{"formula": "Ba2GaGeN", "space_group": "P2_1/m", "property": "a calculation that gave no result", "of": {"calculation": "the study of a defect in DD-RSH-CAM", "settings": {"put": "vacancy", "on": "N"}}, "method": {"name": "the study of a defect in DD-RSH-CAM, for the crystal as relaxed in r²SCAN+rVV10", "program": "dft"}, "caution": "The crystal's structure or ground state is in some doubt; see the notes after the results.", "structure": {"cell": {"a": 7.246, "b": 4.184, "c": 9.265, "beta": 108.86}, "sites": [["Ba", "2e", 0.1887, 0.25, 0.3819], ["Ba", "2e", 0.2033, 0.25, 0.9609], ["Ga", "2e", 0.5398, 0.25, 0.754], ["Ge", "2e", 0.6575, 0.25, 0.297], ["N", "2e", 0.8146, 0.25, 0.8281]], "relaxed_in": "r²SCAN+rVV10", "starting_structure": "a measured one from the Crystallography Open Database"}, "ground_state": {"method": "r²SCAN+rVV10", "program": "dft", "energy_above_hull_meV_per_atom": 0, "magnetic_order": "none"}, "notes_on_the_results": {"notes": ["In r²SCAN the crystal has almost no gap, so it has no permittivity from which to take a share of exact exchange.", "The remaining notes are on the crystal's structure and ground state.", "In r²SCAN+rVV10, a gap as narrow as this crystal's is often half the real one, or less."]}}